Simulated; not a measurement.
{"formula": "Cs3Sr2Cl7", "space_group": "I4/mmm", "property": "orbital make-up of the electronic states", "method": {"name": "r²SCAN+rVV10, with Löwdin's projections of the states", "program": "our DFT code", "known_error": "In our tests on 61 crystals, our DFT code and VASP agreed within 0.05 eV on a centre and 1 point on a share nine times in ten, but another choice of orbitals often changes a share by 10 to 60% of itself, and typically moves a centre by 0.1 eV, or by 0.3 for an early metal's d and 0.7 for a metal's p."}, "notes": ["Our DFT code projects the states on free atoms' orbitals, made orthogonal by Löwdin's method, and our own script averages over energy, so counts and shares are approximate.", "A shell's centre is the mean energy of the middle 80% of its filled states, over all its element's atoms, and its marks are the means around their 10% and 90% points. Its count includes its share of the bonds, so a formally empty shell has one too.", "Energies are from the valence-band top, and states are counted down to −17 eV. A shell may have gaps between its marks, so its centre is a mean and needn't be a level. Weight in a distant band can pull a mark far out, and the centre too.", "The shares of the highest filled and the lowest empty state are means over any states that are degenerate with them. Those within 0.3 eV can differ, since a flatter band nearby can outweigh that state.", "The empty d shell of Sr is projected on for the shares, and not for the counts.", "The empty d shell of Cs isn't projected on, so the other atoms' shares take in part of that weight.", "The d shell of Sr is wide enough to take in part of the neighbours' states, so its weight in the filled states can be too high.", "These states are calculated without spin–orbit coupling, which would split Cs 5p.", "The remaining notes are on the crystal's structure and ground state.", "The gap of a halide in r²SCAN+rVV10 is typically 25 to 35% too narrow, by our tests."], "caution": "Some of these results are doubtful; see the notes after them.", "values": {"filled_shells": {"Cs 5p": {"electrons_per_atom": 6.0, "centre_eV": -6.05, "lower_mark_eV": -6.2, "upper_mark_eV": -6.0}, "Cl 3p": {"electrons_per_atom": 5.8, "centre_eV": -0.77, "lower_mark_eV": -1.5, "upper_mark_eV": -0.2}}, "shares_within_0.3_eV_of_the_valence_band_top_percent": {"Cl 3p": 97, "Sr 4d": 1, "the rest": 2}, "shares_within_0.3_eV_of_the_conduction_band_bottom_percent": {"Cl 3p": 2, "the rest": 98}, "shares_of_the_highest_filled_state_percent": {"Cl 3p": 99}, "shares_of_the_lowest_empty_state_percent": {"the rest": 100}}, "structure": {"cell": {"a": 5.601, "c": 28.317}, "sites": [["Cs", "2a", 0, 0, 0], ["Cs", "4e", 0, 0, 0.1816], ["Sr", "4e", 0, 0, 0.3998], ["Cl", "2b", 0, 0, 0.5], ["Cl", "4e", 0, 0, 0.3003], ["Cl", "8g", 0, 0.5, 0.0956]], "relaxed_in": "r²SCAN+rVV10", "starting_structure": "a calculated one, made by putting other elements into a structure from the Materials Project or the Crystallography Open Database and relaxing it with the learned potential PET-OMat"}, "ground_state": {"method": "r²SCAN+rVV10", "program": "our DFT code", "energy_above_hull_meV_per_atom": 35, "magnetic_order": "none"}, "notes_on_the_results": {"notes": ["The highest energy at which Cs 5p holds most of the states is −5.93 eV, and the next band begins 3.70 eV above that.", "The rest of the states lies in shells that aren't named, such as most elements' outer s, or in no orbital, as between the atoms. At the conduction-band bottom it is so large that the named shells are a poor description. Most metals' empty p shells aren't projected on, so their neighbours' counts and shares take in part of that weight."]}, "run_times": {"this_property": ["Our DFT code, r²SCAN+rVV10 single point with density of states, 2 runs (12 atoms, 5×5×5 k-mesh, 10×10×10 k-mesh for the density of states): 31 to 47 s each on 16 vCPUs (Intel Xeon).", "Of these, the runs added for the analysis of the shells (methods run: r²SCAN+rVV10) used 8.3 vCPU-minutes.", "Of these, the runs added for the analysis of the band edges (methods run: r²SCAN+rVV10) used 13 vCPU-minutes.", "A calculation may also rest on runs that weren't added for it."]}}